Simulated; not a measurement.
{"material": "IrGe on 4H-SiC(0001)", "family": "contacts to silicon carbide", "design": {"semiconductor": "4H-SiC", "face": "(0001)", "contact": "IrGe"}, "name": "IrGe on 4H-SiC(0001)", "semiconductor": "4H-SiC", "semiconductor_face": "(0001)", "contact": "IrGe", "contact_structure": "MnP type", "contact_space_group": "Pnma", "spin": "none, so any magnetic order is left out", "terminating_element": null, "segregated_element": null, "method": "Periodic cells of alternating semiconductor and contact, each with two interfaces and its own orientation of the contact, which takes the strain. The learned potential PET-MAD chose each cell's endings and arrangement. Our DFT code then relaxed all but the semiconductor's middle in r²SCAN (PAW, 480 eV). A barrier joins r²SCAN's Fermi level to the bulk's HSE06 band edges through the electrostatic potential in that middle, with spin–orbit coupling in the valence edge. It is the named face's, and the interface energy is the mean of that face's and the opposite one's. The interface energy is against the bulk semiconductor and the strained contact, whose strain energy is the learned potential's, at the chemical potentials given, which are in the middle of any range that is left free, and against the pure element for any added atoms. That with no reservoir has each cell at the potentials that favour it least, of those that the two crystals allow. A relaxation has settled once its forces are under 0.12 eV/Å and the next step promises under 0.03 eV, or once they are under 0.35 eV/Å and two steps have gained under 0.03 eV.", "check_against_measurements": {"summary": "This method failed its comparison with measurements on such contacts. Against 8 published barriers of cleanly laid or reacted contacts on bare 6H-SiC, it was 0.39 eV off (root mean square), and 0.18 eV too high on average. Seven more, on oxygen-covered 3C-SiC, were 0.71 eV too low. Over all 15, the difference between two contacts was 0.51 eV off, which is worse than the 0.41 eV of predicting none, and had the right sign in only 12 of 23 pairs that differ by 0.2 eV or more. Most compounds, and interface energies, are unchecked. The calculated gaps are 0.11 to 0.14 eV under the measured ones in Hara's thesis (Kyoto University). So these values are this method's, and aren't known to be a real contact's.", "properties": {}}, "notes": ["on this polar face the barrier is rough, as the potential's slope in the semiconductor's middle is followed in a straight line to the face", "every interface is clean and at 0 K; the search lets the outer 3 to 4 Å of each crystal mix, which for a reactive metal can take up most or all of the contact, as that may be only 11 Å thick", "the search is short and can miss the lowest arrangement, and the barriers have no image lowering or band bending", "the k-mesh is shifted to leave out the zone's centre, so states at a band's very edge aren't sampled; a negative barrier means that the Fermi level lies in the band, and its size is rough", "VASP supplied the band edges' small steps from the k-mesh to the true extrema, and the spin–orbit shift", "the search could add or remove outer atoms, so the element that meets the contact needn't be the one that usually ends this face"], "electron_barrier_eV": 1.73, "hole_barrier_eV": 1.41, "hse06_band_gap_eV": 3.14, "interface_energy_J_per_m2": 1.23, "interface_energy_with_no_reservoir_J_per_m2": 1.62, "values_are": "means over the cells", "cells_without_a_result": 0, "barrier_standard_error_eV": 0.19, "barrier_standard_error_is": "from the 0.27 eV by which such a contact's cells usually scatter", "chemical_potentials_against_the_elements_eV": {"Si": -0.36, "C": -0.36, "Ir": -0.33, "Ge": -0.33}, "cells": [{"contact_face": "(100)", "contact_strains_percent": [-0.7, -2.1], "area_angstrom2": 65.5, "formula": "C72Ge36Ir36Si80", "electron_barrier_eV": 1.68, "hole_barrier_eV": 1.46, "interface_energy_J_per_m2": 1.24, "rough_electron_barrier_at_the_opposite_face_eV": 1.27, "k_mesh": [4, 4, 1], "largest_force_eV_per_angstrom": 0.114, "relaxation_settled": true, "thickest_mixed_layer_angstrom": 0.0, "contact_atoms": 72, "contact_atoms_over_3.6_angstrom_from_the_semiconductors": 52, "structure_from_the_learned_potential": {"lattice_angstrom": [[6.152, 0.0, 0.0], [0.0, 10.655, 0.0], [0.614, 2.301, 42.123]], "species": ["Ir", "Ir", "Ir", "Ir", "Ir", "Ir", "Ge", "Ge", "Ge", "Ge", "Ge", "Ge", "Ir", "Ir", "Ir", "Ir", "Ir", "Ir", "Si", "Si", "Si", "Si", "Si", "Si", "Si", "Si", "C", "C", "C", "C", "C", "C", "C", "C", "Si", "Si", "Si", "Si", "Si", "Si", "Si", "Si", "C", "C", "C", "C", "C", "C", "C", "C", "Si", "Si", "Si", "Si", "Si", "Si", "Si", "Si", "C", "C", "C", "C", "C", "C", "C", "C", "Si", "Si", "Si", "Si", "Si", "Si", "Si", "Si", "C", "C", "C", "C", "C", "C", "C", "C", "Si", "Si", "Si", "Si", "Si", "Si", "Si", "Si", "C", "C", "C", "C", "C", "C", "C", "C", "Si", "Si", "Si", "Si", "Si", "Si", "Si", "Si", "C", "C", "C", "C", "C", "C", "C", "C", "Si", "Si", "Si", "Si", "Si", "Si", "Si", "Si", "C", "C", "C", "C", "C", "C", "C", "C", "Si", "Si", "Si", "Si", "Si", "Si", "Si", "Si", "C", "C", "C", "C", "C", "C", "C", "C", "Si", "Si", "Si", "Si", "Si", "Si", "Si", "Si", "C", "C", "C", "C", "C", "C", "C", "C", "Si", "Si", "Si", "Si", "Si", "Si", "Si", "Si", "Ge", "Ge", "Ge", "Ge", "Ge", "Ge", "Ir", "Ir", "Ir", "Ir", "Ir", "Ir", "Ge", "Ge", "Ge", "Ge", "Ge", "Ge", "Ir", "Ir", "Ir", "Ir", "Ir", "Ir", "Ge", "Ge", "Ge", "Ge", "Ge", "Ge", "Ir", "Ir", "Ir", "Ir", "Ir", "Ir", "Ge", "Ge", "Ge", "Ge", "Ge", "Ge", "Ir", "Ir", "Ir", "Ir", "Ir", "Ir", "Ge", "Ge", "Ge", "Ge", "Ge", "Ge"], "cartesian_positions_angstrom": [[5.844, 10.117, -16.637], [5.881, 6.704, -16.654], [2.199, 1.282, -16.656], [5.925, 2.96, -16.642], [2.296, 4.755, -16.658], [2.155, 8.371, -16.588], [3.478, 10.149, -15.657], [3.518, 6.577, -15.689], [3.666, 3.037, -15.663], [0.467, 4.914, -15.169], [0.54, 1.111, -14.832], [0.481, 8.296, -14.775], [5.097, 10.043, -13.822], [5.654, 3.129, -13.818], [3.026, 1.421, -13.817], [5.091, 6.3, -13.781], [2.935, 8.084, -13.572], [2.258, 4.048, -13.453], [3.146, 5.871, -12.41], [0.279, 5.009, -12.389], [2.969, 10.284, -12.342], [1.273, 2.242, -12.302], [5.012, 8.149, -12.288], [4.045, 2.828, -12.239], [0.355, 10.637, -12.085], [1.28, 8.339, -12.067], [0.062, 5.275, -10.49], [3.125, 5.439, -10.482], [3.078, 10.585, -10.409], [4.495, 2.676, -10.414], [1.48, 2.613, -10.415], [4.675, 8.009, -10.396], [6.135, 0.006, -10.26], [1.552, 8.0, -10.267], [1.596, 4.43, -9.856], [4.619, 4.474, -9.842], [3.013, 1.722, -9.78], [0.025, 7.065, -9.773], [6.08, 1.792, -9.76], [3.118, 7.149, -9.755], [4.618, 9.754, -9.727], [1.538, 9.769, -9.676], [1.563, 4.438, -7.94], [4.618, 4.451, -7.931], [3.051, 1.754, -7.888], [0.006, 7.075, -7.881], [6.117, 1.794, -7.872], [3.096, 7.114, -7.866], [4.608, 9.756, -7.846], [1.538, 9.77, -7.814], [3.084, 3.546, -7.28], [0.006, 3.57, -7.274], [1.556, 6.206, -7.26], [4.62, 6.209, -7.244], [4.597, 0.885, -7.234], [-0.002, 8.861, -7.229], [1.511, 0.897, -7.227], [3.077, 8.877, -7.207], [3.076, 8.876, -5.327], [-0.002, 8.87, -5.341], [4.608, 0.887, -5.344], [3.081, 3.55, -5.373], [1.53, 0.894, -5.34], [0.004, 3.561, -5.369], [4.616, 6.21, -5.351], [1.544, 6.211, -5.36], [4.614, 9.765, -4.717], [1.534, 9.767, -4.719], [-0.006, 1.784, -4.725], [4.616, 4.437, -4.729], [3.072, 1.779, -4.724], [1.543, 4.438, -4.731], [0.004, 7.095, -4.724], [3.078, 7.097, -4.721], [4.614, 9.767, -2.836], [1.538, 9.767, -2.836], [0.0, 1.776, -2.836], [4.614, 4.44, -2.836], [3.076, 1.776, -2.836], [1.538, 4.44, -2.836], [0.0, 7.103, -2.836], [3.076, 7.103, -2.836], [0.0, 0.0, -2.205], [3.076, 0.0, -2.205], [1.538, 2.664, -2.205], [0.0, 5.327, -2.205], [4.614, 2.664, -2.205], [3.076, 5.327, -2.205], [1.538, 7.991, -2.205], [4.614, 7.991, -2.205], [0.0, 0.0, -0.312], [3.076, 0.0, -0.312], [1.538, 2.664, -0.312], [0.0, 5.327, -0.312], [4.614, 2.664, -0.312], [3.076, 5.327, -0.312], [1.538, 7.991, -0.312], [4.614, 7.991, -0.312], [4.614, 9.767, 0.312], [1.538, 9.767, 0.312], [0.0, 1.776, 0.312], [4.614, 4.44, 0.312], [3.076, 1.776, 0.312], [1.538, 4.44, 0.312], [0.0, 7.103, 0.312], [3.076, 7.103, 0.312], [4.614, 9.767, 2.199], [1.538, 9.767, 2.199], [0.0, 1.776, 2.199], [4.614, 4.44, 2.199], [3.076, 1.776, 2.199], [1.538, 4.44, 2.199], [0.0, 7.103, 2.199], [3.076, 7.103, 2.199], [3.076, 8.879, 2.83], [0.0, 8.879, 2.83], [4.614, 0.888, 2.83], [3.076, 3.552, 2.83], [1.538, 0.888, 2.83], [0.0, 3.552, 2.83], [4.614, 6.215, 2.83], [1.538, 6.215, 2.83], [3.078, 8.882, 4.728], [0.001, 8.882, 4.727], [4.614, 0.891, 4.728], [3.076, 3.552, 4.727], [1.54, 0.888, 4.731], [0.003, 3.553, 4.728], [4.612, 6.213, 4.726], [1.535, 6.218, 4.728], [4.617, 9.77, 5.349], [1.538, 9.767, 5.354], [0.001, 1.777, 5.348], [4.614, 4.436, 5.347], [3.077, 1.779, 5.354], [1.541, 4.442, 5.352], [-0.006, 7.106, 5.346], [3.076, 7.104, 5.345], [3.076, 7.105, 7.232], [0.002, 1.779, 7.238], [4.618, 4.428, 7.238], [6.134, 7.108, 7.236], [4.621, 9.775, 7.241], [3.078, 1.781, 7.252], [1.546, 4.448, 7.249], [1.54, 9.764, 7.252], [3.086, 10.656, 7.86], [6.143, 5.332, 7.851], [1.532, 7.97, 7.862], [1.529, 2.665, 7.872], [3.098, 5.339, 7.872], [0.002, 0.015, 7.879], [4.626, 2.658, 7.892], [4.595, 8.003, 7.882], [3.09, 10.656, 9.762], [6.138, 5.331, 9.742], [1.516, 7.943, 9.75], [3.125, 5.345, 9.769], [1.522, 2.672, 9.772], [4.565, 8.021, 9.78], [4.635, 2.639, 9.804], [0.015, 0.027, 9.782], [1.555, 4.468, 10.285], [1.541, 9.737, 10.286], [3.067, 1.782, 10.356], [6.095, 7.107, 10.381], [4.639, 4.415, 10.429], [4.639, 9.793, 10.432], [3.056, 7.106, 10.534], [0.021, 1.776, 10.58], [1.78, 4.974, 12.534], [1.807, 9.25, 12.536], [2.566, 1.768, 12.685], [5.391, 7.083, 12.697], [5.005, 3.905, 12.851], [4.991, 10.31, 12.85], [2.919, 7.108, 12.893], [0.139, 1.774, 12.942], [0.244, 8.676, 14.266], [2.844, 3.672, 14.242], [0.24, 5.514, 14.289], [2.846, 10.547, 14.262], [4.118, 1.781, 15.271], [4.148, 8.762, 15.335], [4.145, 5.444, 15.348], [1.02, 3.583, 15.952], [1.192, 7.105, 16.02], [1.018, 10.622, 15.953], [5.908, 5.369, 17.104], [5.904, 8.841, 17.095], [5.874, 1.776, 16.909], [3.398, 3.582, 17.032], [3.433, 7.112, 17.029], [3.397, -0.028, 17.04], [2.057, 5.331, 18.12], [2.052, 8.883, 18.12], [2.052, 1.776, 18.021], [5.139, 3.555, 18.779], [5.148, 7.106, 18.871], [5.134, 10.654, 18.781], [0.323, 5.31, 19.886], [0.32, 8.903, 19.885], [0.331, 1.775, 19.786], [2.835, 3.545, 19.83], [2.832, 7.108, 19.871], [2.832, 0.011, 19.847], [4.158, 5.312, 20.916], [4.159, 8.899, 20.92], [4.181, 1.776, 20.863], [1.101, 3.531, 21.588], [1.078, 7.113, 21.624], [1.093, 10.675, 21.602], [5.913, 5.303, 22.675], [5.903, 8.911, 22.686], [5.899, 1.781, 22.63], [3.403, 3.512, 22.648], [3.41, 7.112, 22.682], [3.384, 0.045, 22.672], [2.078, 5.301, 23.652], [2.076, 8.903, 23.691], [2.027, 1.79, 23.731], [5.131, 3.525, 24.409], [5.241, 7.108, 24.398], [5.073, 10.706, 24.425]]}, "structure_relaxed_in_r2scan": {"lattice_angstrom": [[6.152, 0.0, 0.0], [0.0, 10.655, 0.0], [0.674, 2.39, 42.039]], "species": ["Ir", "Ir", "Ir", "Ir", "Ir", "Ir", "Ge", "Ge", "Ge", "Ge", "Ge", "Ge", "Ir", "Ir", "Ir", "Ir", "Ir", "Ir", "Si", "Si", "Si", "Si", "Si", "Si", "Si", "Si", "C", "C", "C", "C", "C", "C", "C", "C", "Si", "Si", "Si", "Si", "Si", "Si", "Si", "Si", "C", "C", "C", "C", "C", "C", "C", "C", "Si", "Si", "Si", "Si", "Si", "Si", "Si", "Si", "C", "C", "C", "C", "C", "C", "C", "C", "Si", "Si", "Si", "Si", "Si", "Si", "Si", "Si", "C", "C", "C", "C", "C", "C", "C", "C", "Si", "Si", "Si", "Si", "Si", "Si", "Si", "Si", "C", "C", "C", "C", "C", "C", "C", "C", "Si", "Si", "Si", "Si", "Si", "Si", "Si", "Si", "C", "C", "C", "C", "C", "C", "C", "C", "Si", "Si", "Si", "Si", "Si", "Si", "Si", "Si", "C", "C", "C", "C", "C", "C", "C", "C", "Si", "Si", "Si", "Si", "Si", "Si", "Si", "Si", "C", "C", "C", "C", "C", "C", "C", "C", "Si", "Si", "Si", "Si", "Si", "Si", "Si", "Si", "C", "C", "C", "C", "C", "C", "C", "C", "Si", "Si", "Si", "Si", "Si", "Si", "Si", "Si", "Ge", "Ge", "Ge", "Ge", "Ge", "Ge", "Ir", "Ir", "Ir", "Ir", "Ir", "Ir", "Ge", "Ge", "Ge", "Ge", "Ge", "Ge", "Ir", "Ir", "Ir", "Ir", "Ir", "Ir", "Ge", "Ge", "Ge", "Ge", "Ge", "Ge", "Ir", "Ir", "Ir", "Ir", "Ir", "Ir", "Ge", "Ge", "Ge", "Ge", "Ge", "Ge", "Ir", "Ir", "Ir", "Ir", "Ir", "Ir", "Ge", "Ge", "Ge", "Ge", "Ge", "Ge"], "cartesian_positions_angstrom": [[5.749, 9.994, -16.564], [5.79, 6.707, -16.597], [2.091, 1.189, -16.544], [5.824, 2.875, -16.538], [2.262, 4.581, -16.589], [2.061, 8.27, -16.602], [3.378, 10.03, -15.637], [3.426, 6.48, -15.692], [3.594, 2.852, -15.52], [0.384, 4.912, -15.216], [0.295, 1.068, -14.818], [0.426, 8.283, -14.748], [4.945, 9.99, -13.746], [5.704, 3.193, -13.713], [2.616, 1.304, -13.676], [5.058, 6.304, -13.75], [2.856, 8.009, -13.59], [2.375, 4.164, -13.579], [3.152, 5.882, -12.355], [0.305, 5.084, -12.387], [2.98, 10.193, -12.279], [1.301, 2.592, -12.258], [4.94, 8.114, -12.26], [4.016, 2.692, -12.317], [0.414, 10.485, -12.189], [1.279, 8.269, -12.045], [0.065, 5.3, -10.478], [3.118, 5.444, -10.463], [3.085, 10.569, -10.389], [4.47, 2.67, -10.454], [1.476, 2.665, -10.395], [4.668, 8.014, -10.377], [6.19, 0.039, -10.338], [1.542, 7.994, -10.239], [1.588, 4.467, -9.813], [4.612, 4.466, -9.859], [3.009, 1.725, -9.792], [0.018, 7.071, -9.747], [6.071, 1.808, -9.791], [3.115, 7.146, -9.728], [4.649, 9.774, -9.75], [1.543, 9.771, -9.666], [1.561, 4.449, -7.912], [4.62, 4.448, -7.934], [3.05, 1.758, -7.895], [0.0, 7.082, -7.867], [6.119, 1.795, -7.895], [3.1, 7.121, -7.85], [4.632, 9.768, -7.864], [1.542, 9.773, -7.81], [3.084, 3.547, -7.277], [0.003, 3.566, -7.272], [1.554, 6.217, -7.249], [4.62, 6.207, -7.237], [4.601, 0.891, -7.244], [0.004, 8.865, -7.222], [1.513, 0.902, -7.235], [3.092, 8.887, -7.212], [3.082, 8.877, -5.331], [0.001, 8.872, -5.336], [4.61, 0.89, -5.349], [3.083, 3.549, -5.37], [1.529, 0.894, -5.346], [0.004, 3.562, -5.366], [4.615, 6.206, -5.346], [1.545, 6.211, -5.357], [4.616, 9.768, -4.717], [1.539, 9.768, -4.719], [-0.004, 1.786, -4.726], [4.616, 4.437, -4.726], [3.073, 1.779, -4.726], [1.545, 4.44, -4.73], [0.004, 7.095, -4.722], [3.078, 7.098, -4.719], [4.614, 9.767, -2.836], [1.538, 9.767, -2.836], [0.0, 1.776, -2.836], [4.614, 4.44, -2.836], [3.076, 1.776, -2.836], [1.538, 4.44, -2.836], [0.0, 7.103, -2.836], [3.076, 7.103, -2.836], [0.0, 0.0, -2.205], [3.076, 0.0, -2.205], [1.538, 2.664, -2.205], [0.0, 5.327, -2.205], [4.614, 2.664, -2.205], [3.076, 5.327, -2.205], [1.538, 7.991, -2.205], [4.614, 7.991, -2.205], [0.0, 0.0, -0.312], [3.076, 0.0, -0.312], [1.538, 2.664, -0.312], [0.0, 5.327, -0.312], [4.614, 2.664, -0.312], [3.076, 5.327, -0.312], [1.538, 7.991, -0.312], [4.614, 7.991, -0.312], [4.614, 9.767, 0.312], [1.538, 9.767, 0.312], [0.0, 1.776, 0.312], [4.614, 4.44, 0.312], [3.076, 1.776, 0.312], [1.538, 4.44, 0.312], [0.0, 7.103, 0.312], [3.076, 7.103, 0.312], [4.614, 9.767, 2.199], [1.538, 9.767, 2.199], [0.0, 1.776, 2.199], [4.614, 4.44, 2.199], [3.076, 1.776, 2.199], [1.538, 4.44, 2.199], [0.0, 7.103, 2.199], [3.076, 7.103, 2.199], [3.076, 8.879, 2.83], [0.0, 8.879, 2.83], [4.614, 0.888, 2.83], [3.076, 3.552, 2.83], [1.538, 0.888, 2.83], [0.0, 3.552, 2.83], [4.614, 6.215, 2.83], [1.538, 6.215, 2.83], [3.08, 8.877, 4.723], [-0.001, 8.876, 4.721], [4.614, 0.89, 4.723], [3.078, 3.55, 4.721], [1.538, 0.881, 4.724], [0.001, 3.55, 4.723], [4.614, 6.213, 4.722], [1.535, 6.215, 4.724], [4.618, 9.768, 5.351], [1.538, 9.76, 5.352], [0.003, 1.775, 5.349], [4.614, 4.438, 5.351], [3.073, 1.778, 5.35], [1.542, 4.441, 5.35], [-0.004, 7.105, 5.354], [3.076, 7.102, 5.348], [3.076, 7.104, 7.23], [0.002, 1.775, 7.231], [4.617, 4.427, 7.236], [6.137, 7.107, 7.241], [4.624, 9.77, 7.238], [3.072, 1.782, 7.238], [1.547, 4.451, 7.239], [1.539, 9.758, 7.242], [3.083, 10.655, 7.849], [6.144, 5.331, 7.857], [1.536, 7.969, 7.875], [1.524, 2.673, 7.867], [3.099, 5.34, 7.876], [0.009, 0.011, 7.88], [4.623, 2.652, 7.88], [4.595, 8.002, 7.888], [3.086, 10.658, 9.734], [6.138, 5.334, 9.746], [1.527, 7.946, 9.77], [3.123, 5.348, 9.771], [1.51, 2.682, 9.762], [4.572, 8.022, 9.791], [4.631, 2.634, 9.781], [0.026, 0.024, 9.783], [1.555, 4.476, 10.306], [1.557, 9.737, 10.315], [3.058, 1.78, 10.32], [6.097, 7.106, 10.386], [4.637, 4.404, 10.409], [4.632, 9.806, 10.41], [3.07, 7.104, 10.551], [0.011, 1.776, 10.563], [1.812, 4.984, 12.57], [1.863, 9.225, 12.578], [2.482, 1.767, 12.606], [5.468, 7.086, 12.725], [4.954, 3.865, 12.792], [4.919, 10.363, 12.789], [3.017, 7.089, 12.974], [0.081, 1.774, 12.968], [0.183, 8.844, 14.237], [2.837, 3.552, 14.237], [0.188, 5.371, 14.268], [2.828, 10.672, 14.265], [4.204, 1.784, 15.287], [4.09, 8.799, 15.255], [4.088, 5.426, 15.259], [1.019, 3.592, 15.977], [1.102, 7.122, 15.89], [1.005, 10.626, 15.985], [5.836, 5.423, 17.051], [5.827, 8.8, 17.048], [5.892, 1.79, 16.954], [3.394, 3.59, 16.991], [3.356, 7.116, 16.894], [3.386, -0.023, 17.002], [2.001, 5.346, 18.06], [1.993, 8.874, 18.067], [2.059, 1.789, 18.033], [5.119, 3.602, 18.766], [5.039, 7.104, 18.792], [5.12, 10.636, 18.771], [0.3, 5.378, 19.87], [0.283, 8.841, 19.864], [0.312, 1.798, 19.781], [2.796, 3.582, 19.782], [2.767, 7.108, 19.807], [2.78, -0.015, 19.772], [4.138, 5.334, 20.905], [4.12, 8.879, 20.907], [4.137, 1.784, 20.812], [1.075, 3.548, 21.56], [1.061, 7.113, 21.632], [1.054, 10.672, 21.552], [5.872, 5.298, 22.673], [5.853, 8.926, 22.659], [5.848, 1.784, 22.605], [3.38, 3.502, 22.612], [3.393, 7.076, 22.658], [3.342, 0.069, 22.57], [2.042, 5.279, 23.654], [2.056, 8.89, 23.651], [1.974, 1.802, 23.703], [5.088, 3.52, 24.388], [5.237, 7.126, 24.38], [5.005, 10.729, 24.33]]}}, {"contact_face": "(010)", "contact_strains_percent": [-2.1, -4.3], "area_angstrom2": 32.8, "formula": "C32Ge16Ir17Si36", "electron_barrier_eV": 1.78, "hole_barrier_eV": 1.36, "interface_energy_J_per_m2": 1.22, "rough_electron_barrier_at_the_opposite_face_eV": 1.2, "k_mesh": [6, 4, 1], "largest_force_eV_per_angstrom": 0.071, "relaxation_settled": true, "thickest_mixed_layer_angstrom": 0.0, "contact_atoms": 33, "contact_atoms_over_3.6_angstrom_from_the_semiconductors": 24, "structure_from_the_learned_potential": {"lattice_angstrom": [[0.0, 5.327, 0.0], [-6.152, 0.0, 0.0], [-2.895, -1.265, 37.77]], "species": ["Ge", "Ir", "Ge", "Ir", "Ge", "Ge", "Ir", "Ir", "Ir", "Si", "Si", "Si", "Si", "C", "C", "C", "C", "Si", "Si", "Si", "Si", "C", "C", "C", "C", "Si", "Si", "Si", "Si", "C", "C", "C", "C", "Si", "Si", "Si", "Si", "C", "C", "C", "C", "Si", "Si", "Si", "Si", "C", "C", "C", "C", "Si", "Si", "Si", "Si", "C", "C", "C", "C", "Si", "Si", "Si", "Si", "C", "C", "C", "C", "Si", "Si", "Si", "Si", "C", "C", "C", "C", "Si", "Si", "Si", "Si", "Ge", "Ge", "Ir", "Ir", "Ir", "Ir", "Ge", "Ge", "Ir", "Ir", "Ge", "Ge", "Ge", "Ir", "Ge", "Ir", "Ir", "Ir", "Ge", "Ge", "Ge", "Ir", "Ge", "Ir"], "cartesian_positions_angstrom": [[-4.305, 1.123, -14.045], [-2.346, 4.902, -13.916], [-0.265, 3.439, -13.924], [-2.187, 2.168, -13.209], [-0.334, 0.642, -12.632], [-3.689, 3.792, -12.194], [-6.044, 3.831, -11.326], [-4.572, 1.509, -11.192], [-2.233, 0.244, -11.019], [-0.343, 1.802, -9.892], [-4.468, 4.815, -9.879], [-2.923, 2.014, -9.62], [-1.615, 3.97, -9.596], [-4.576, 4.47, -7.965], [-0.045, 1.764, -7.947], [-3.093, 1.775, -7.79], [-1.516, 4.41, -7.799], [-6.117, 3.538, -7.278], [-4.643, 0.897, -7.267], [-1.542, 0.875, -7.227], [-3.076, 3.559, -7.205], [-6.13, 3.544, -5.372], [-1.536, 0.887, -5.342], [-3.083, 3.56, -5.333], [-4.628, 0.882, -5.366], [-4.616, 4.442, -4.716], [-6.151, 1.774, -4.721], [-1.528, 4.436, -4.725], [-3.083, 1.773, -4.724], [-4.614, 4.44, -2.836], [-6.152, 1.776, -2.836], [-1.538, 4.44, -2.836], [-3.076, 1.776, -2.836], [-3.076, 5.327, -2.205], [-4.614, 2.664, -2.205], [0.0, 0.0, -2.205], [-1.538, 2.664, -2.205], [-3.076, 5.327, -0.312], [-4.614, 2.664, -0.312], [0.0, 0.0, -0.312], [-1.538, 2.664, -0.312], [-4.614, 4.44, 0.312], [-6.152, 1.776, 0.312], [-1.538, 4.44, 0.312], [-3.076, 1.776, 0.312], [-4.614, 4.44, 2.199], [-6.152, 1.776, 2.199], [-1.538, 4.44, 2.199], [-3.076, 1.776, 2.199], [-6.152, 3.552, 2.83], [-1.538, 0.888, 2.83], [-3.076, 3.552, 2.83], [-4.614, 0.888, 2.83], [-6.154, 3.555, 4.725], [-1.537, 0.887, 4.725], [-3.075, 3.551, 4.726], [-4.611, 0.891, 4.725], [-4.613, 4.442, 5.345], [-6.152, 1.778, 5.346], [-1.541, 4.439, 5.356], [-3.071, 1.776, 5.355], [-6.147, 1.779, 7.228], [-4.616, 4.443, 7.228], [-1.545, 4.439, 7.25], [-3.068, 1.775, 7.25], [-4.615, 2.67, 7.864], [-6.15, 5.334, 7.864], [-1.52, 2.66, 7.883], [-3.092, 5.324, 7.884], [-4.604, 2.669, 9.735], [-0.012, 5.332, 9.736], [-1.496, 2.658, 9.801], [-3.118, 5.323, 9.802], [-1.548, 4.457, 10.352], [-3.067, 1.795, 10.349], [-4.676, 4.419, 10.473], [-6.087, 1.754, 10.476], [-1.217, 4.816, 12.677], [-3.39, 2.165, 12.676], [-5.007, 4.046, 12.808], [-5.75, 1.379, 12.813], [-2.56, 3.816, 14.495], [-2.031, 1.155, 14.476], [-4.308, 0.253, 14.563], [-0.285, 2.917, 14.57], [-5.656, 1.243, 16.349], [-5.078, 3.908, 16.331], [-3.279, 2.197, 16.385], [-1.303, 4.904, 16.387], [-4.407, 0.24, 18.258], [-2.039, 1.199, 18.301], [-0.237, 2.866, 18.204], [-2.6, 3.872, 18.208], [-5.669, 1.193, 20.228], [-5.165, 3.896, 20.034], [-3.347, 2.297, 20.103], [-1.356, 4.816, 20.133], [-4.454, 0.187, 22.114], [-2.061, 1.175, 21.906], [-0.249, 2.828, 21.928], [-2.617, 3.855, 22.098]]}, "structure_relaxed_in_r2scan": {"lattice_angstrom": [[0.0, 5.327, 0.0], [-6.152, 0.0, 0.0], [-2.925, -1.286, 37.763]], "species": ["Ge", "Ir", "Ge", "Ir", "Ge", "Ge", "Ir", "Ir", "Ir", "Si", "Si", "Si", "Si", "C", "C", "C", "C", "Si", "Si", "Si", "Si", "C", "C", "C", "C", "Si", "Si", "Si", "Si", "C", "C", "C", "C", "Si", "Si", "Si", "Si", "C", "C", "C", "C", "Si", "Si", "Si", "Si", "C", "C", "C", "C", "Si", "Si", "Si", "Si", "C", "C", "C", "C", "Si", "Si", "Si", "Si", "C", "C", "C", "C", "Si", "Si", "Si", "Si", "C", "C", "C", "C", "Si", "Si", "Si", "Si", "Ge", "Ge", "Ir", "Ir", "Ir", "Ir", "Ge", "Ge", "Ir", "Ir", "Ge", "Ge", "Ge", "Ir", "Ge", "Ir", "Ir", "Ir", "Ge", "Ge", "Ge", "Ir", "Ge", "Ir"], "cartesian_positions_angstrom": [[-4.318, 1.122, -14.073], [-2.33, 4.972, -13.907], [-0.267, 3.494, -13.956], [-2.171, 2.224, -13.222], [-0.326, 0.651, -12.642], [-3.722, 3.839, -12.268], [-6.038, 3.798, -11.287], [-4.551, 1.506, -11.178], [-2.206, 0.261, -11.035], [-0.325, 1.799, -9.885], [-4.462, 4.79, -9.883], [-2.911, 2.007, -9.624], [-1.635, 3.979, -9.608], [-4.577, 4.467, -7.966], [-0.042, 1.766, -7.944], [-3.091, 1.773, -7.791], [-1.523, 4.411, -7.805], [-6.124, 3.54, -7.28], [-4.639, 0.893, -7.271], [-1.544, 0.875, -7.231], [-3.076, 3.555, -7.202], [-6.131, 3.542, -5.37], [-1.535, 0.884, -5.343], [-3.085, 3.556, -5.328], [-4.63, 0.879, -5.366], [-4.617, 4.44, -4.716], [-6.15, 1.773, -4.723], [-1.53, 4.436, -4.726], [-3.084, 1.77, -4.726], [-4.614, 4.44, -2.836], [-6.152, 1.776, -2.836], [-1.538, 4.44, -2.836], [-3.076, 1.776, -2.836], [-3.076, 5.327, -2.205], [-4.614, 2.664, -2.205], [0.0, 0.0, -2.205], [-1.538, 2.664, -2.205], [-3.076, 5.327, -0.312], [-4.614, 2.664, -0.312], [0.0, 0.0, -0.312], [-1.538, 2.664, -0.312], [-4.614, 4.44, 0.312], [-6.152, 1.776, 0.312], [-1.538, 4.44, 0.312], [-3.076, 1.776, 0.312], [-4.614, 4.44, 2.199], [-6.152, 1.776, 2.199], [-1.538, 4.44, 2.199], [-3.076, 1.776, 2.199], [-6.152, 3.552, 2.83], [-1.538, 0.888, 2.83], [-3.076, 3.552, 2.83], [-4.614, 0.888, 2.83], [-6.155, 3.552, 4.722], [-1.538, 0.884, 4.723], [-3.078, 3.548, 4.723], [-4.612, 0.888, 4.722], [-4.615, 4.44, 5.346], [-6.153, 1.776, 5.346], [-1.544, 4.437, 5.356], [-3.073, 1.773, 5.356], [-6.15, 1.777, 7.226], [-4.62, 4.441, 7.226], [-1.549, 4.438, 7.25], [-3.07, 1.774, 7.249], [-4.618, 2.67, 7.863], [-6.153, 5.334, 7.863], [-1.522, 2.659, 7.884], [-3.097, 5.324, 7.885], [-4.61, 2.673, 9.734], [-0.012, 5.337, 9.734], [-1.5, 2.664, 9.805], [-3.121, 5.328, 9.807], [-1.55, 4.464, 10.344], [-3.072, 1.802, 10.347], [-4.681, 4.42, 10.468], [-6.094, 1.757, 10.467], [-1.212, 4.786, 12.667], [-3.4, 2.145, 12.673], [-4.986, 4.061, 12.828], [-5.783, 1.392, 12.826], [-2.565, 3.792, 14.48], [-2.021, 1.134, 14.459], [-4.304, 0.243, 14.604], [-0.278, 2.907, 14.622], [-5.639, 1.226, 16.372], [-5.062, 3.889, 16.349], [-3.261, 2.206, 16.415], [-1.293, 4.915, 16.395], [-4.372, 0.229, 18.239], [-2.008, 1.207, 18.328], [-0.227, 2.882, 18.21], [-2.583, 3.878, 18.213], [-5.654, 1.204, 20.185], [-5.133, 3.906, 20.027], [-3.351, 2.287, 20.089], [-1.337, 4.835, 20.128], [-4.467, 0.204, 22.097], [-2.052, 1.207, 21.897], [-0.231, 2.847, 21.899], [-2.638, 3.876, 22.039]]}}], "notes_on_the_results": {"notes": ["the search could add or remove atoms at the chemical potentials given, as if from a reservoir, and the interface energy includes what that gained; had the two crystals been their only source, with pure elements left over, the same cells would give 1.62 J/m², or less if those elements reacted in turn"]}, "run_times": ["structure search with the learned potential PET-MAD, 2 runs (101 to 224 atoms): 709 to 1,309 s each on 16 vCPUs (AMD EPYC).", "r²SCAN relaxation in our DFT code, 2 runs (101 to 224 atoms): 91 to 426 s each on 16 vCPUs (AMD EPYC, Intel Xeon).", "r²SCAN single point in our DFT code (224 atoms): 2,642 s on 16 vCPUs (Intel Xeon).", "r²SCAN single point in our DFT code (101 atoms): 59 s on 16 vCPUs (AMD EPYC)."]}